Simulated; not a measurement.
{"formula": "Cd2SnBr6", "space_group": "C2/m", "property": "refractive index and optical absorption", "method": {"name": "r²SCAN+rVV10 by independent particles, moved to HSE06's gap, without excitons, local fields, phonons or spin–orbit coupling", "program": "dft", "known_error": "In our tests on 54 crystals with direct gaps over 1.2 eV, it missed the refractive index measured below the gap by 3% on average, while Abbe numbers were about a quarter too high, and absorption near the edge was often only half the measured."}, "notes": ["Local fields would lower the index and the absorption most for light polarised perpendicular to its layers. In our tests on four layered semiconductors, that index less the one within the layers was 0.2 to 0.6 too high, so a large birefringence may be half the real one, and a small one many times too small or of the wrong sign.", "The onsets share the error of HSE06's gap. In our tests on 31 oxides and halides of Zn, Cd, Ga, In, Ge, Sn or Sb, HSE06's gap was nearly always narrower than the measured one, by 0.55 eV on average.", "Coordinates of k are in the reciprocal axes of the conventional cell.", "The remaining notes are on the crystal's structure and ground state.", "The gap of a halide in r²SCAN+rVV10 is typically 25 to 35% too narrow, by our tests."], "caution": "Some of these results are doubtful; see the notes after them.", "values": {"refractive_index_at_long_wavelengths": 2.12, "electronic_permittivity": 4.5, "refractive_index_at_589_nm": 2.22, "refractive_index_at_589_nm_by_polarisation": {"at 34° from a": 2.17, "along b": 2.22, "at 44° from c": 2.26}, "birefringence_at_long_wavelengths": 0.075, "birefringence_at_589_nm": 0.083, "abbe_number": 16, "onset_of_direct_absorption_at_1_per_μm_eV": 3.55, "onset_above_band_gap_eV": 0.52, "onset_of_direct_absorption_at_10_per_μm_eV": 4.03, "direct_absorption_at_589_nm_per_μm": 0, "efficiency_of_an_ideal_solar_cell_0.5_μm_thick_by_direct_absorption_percent": 0.9}, "structure": {"cell": {"a": 17.166, "b": 4.064, "c": 8.002, "beta": 99.55}, "sites": [["Cd", "4i", 0.3306, 0, 0.6593], ["Sn", "2a", 0, 0, 0], ["Br", "4i", 0.1753, 0, 0.1023], ["Br", "4i", 0.1672, 0, 0.5808], ["Br", "4i", 0.495, 0, 0.7282]], "relaxed_in": "r²SCAN+rVV10", "starting_structure": "a calculated one from the Alexandria database"}, "ground_state": {"method": "r²SCAN+rVV10", "program": "dft", "energy_above_hull_meV_per_atom": 26, "magnetic_order": "none"}, "notes_on_the_results": {"notes": ["Every transition is moved up by 0.49 eV, which makes the least direct gap 3.55 eV, as in HSE06. The band gap in HSE06 is 3.04 eV, and without phonons nothing is absorbed between the two.", "The transition across r²SCAN+rVV10's least direct gap, at a point near k = (0.2, 0, −0.37), is weak: its Kane energy 2|p|²/m is 0.84 eV, as a mean over polarisations. The first transition at that point whose mean Kane energy is 1 eV or more lies 0.88 eV higher.", "Some polarisation reaches 1 per μm at 3.55 eV, and at 3.69 eV all of them do, a spread of 0.14 eV. The first polarisation lies at 7° from c and the last along b, 90° apart.", "Up to 11 eV, the mean ε₂, smoothed by 0.1 eV, has peaks of 7.9 at 6.3 eV, 4.2 at 7.9 eV and 4.5 at 9.6 eV.", "Sunlight (AM1.5G) offers 1.7 mA/cm² above the band gap of 3.04 eV, of which a film 500 nm thick on a mirror, with no reflection at its front, absorbs 0.4 by direct transitions. With only the radiative loss of a perfect absorber with that gap, a film's efficiency would be 0.9%. With so indirect a gap a real film also absorbs with a phonon's help, as silicon does, and could be far more efficient.", "Spin–orbit coupling, which is left out, narrows the least direct gap by 0.09 eV, and may move the onsets by as much."]}, "run_times": {"this_property": ["HSE06 single point with band energies (9 atoms, 36 k-points, bands at 5 k-points): 10 s on 16 vCPUs (AMD EPYC).", "r²SCAN+rVV10 single point with independent-particle optics (9 atoms, 80 k-points, 40-point k-mesh for the optics, 97 bands, k·p interpolation between the k-points): 70 s on 4 vCPUs (Intel Xeon).", "r²SCAN+rVV10 single point with independent-particle optics (9 atoms, 80 k-points, 1 k-point for the optics, 21 empty bands): 35 s on 4 vCPUs (Intel Xeon).", "Together these used 9.7 vCPU-minutes."]}}